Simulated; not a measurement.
{"formula": "Hf4ZnGe", "space_group": "P4/mcc", "property": "Bader charges", "method": {"name": "r²SCAN, with Bader's analysis of the density", "program": "our DFT code", "known_error": "In our tests on over 100 crystals, our DFT code's and VASP's mean charges of an element differed by 0.01 e in the median, and by about 0.3 e at most, in perchlorates, where our DFT code's match a calculation with all the electrons."}, "notes": ["A Bader charge is not an oxidation state: in a salt it's usually smaller, and in an alloy it also counts how the atoms share the space.", "Our own script averages the atoms' charges, and gives any maximum of the density on a bond between two like atoms of a non-metal or metalloid to those atoms.", "Electrons between the atoms, as in an electride, count as an atom's unless the density has a maximum there.", "The values leave out spin–orbit coupling."], "structure": {"cell": {"a": 6.647, "c": 5.237}, "sites": [["Hf", "8m", 0.154, 0.3469, 0], ["Zn", "2a", 0, 0, 0.25], ["Ge", "2c", 0.5, 0.5, 0.25]], "relaxed_in": "r²SCAN", "starting_structure": "a calculated one from the Alexandria database"}, "values": {"mean_charges_e": {"Hf": 0.75, "Zn": -1.38, "Ge": -1.61}, "mean_basin_volumes_Å3": {"Hf": 18.7, "Zn": 19.6, "Ge": 21.4}}, "ground_state": {"method": "r²SCAN", "program": "our DFT code", "energy_above_hull_meV_per_atom": 41, "magnetic_order": "none"}, "run_times": {"this_property": ["Our DFT code, r²SCAN single point with Bader charges (12 atoms, 384 k-points): 1.7 min on 4 vCPUs (Intel Xeon)."]}}